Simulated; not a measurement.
{"formula": "Ca2Cu2Al", "space_group": "C2/c", "property": "optical response and colour of a metal", "method": {"name": "r²SCAN", "program": "dft", "known_error": "In our tests on 21 metals, its reflectance near 633 nm missed the measured one by 4 percentage points in the median, but by 19 to 28 in copper, TiN and AuAl₂, and in an earlier test by 38 in VN."}, "notes": ["The spectrum is that of independent particles, without local fields or spin–orbit coupling. The free electrons' damping isn't calculated, but taken as 0.1 eV. The transitions between bands are smeared by 0.1 eV, and their lifetimes, which would smooth peaks and dips, are left out.", "A reflectance is a flat surface's at normal incidence, and the colour is that of its mirror reflection in daylight. They and ε are means over polarisations. The film is free-standing and has that mean ε, and the sunlight is AM1.5G. The sphere is far smaller than the wavelength, and a value for a range is a mean over photon energy.", "r²SCAN puts the filled d bands of Cu too high, so any transitions from them begin too low, in a true metal by some tenths of an eV.", "The lowest plasmon is taken as the first energy at which ε₁ rises through zero with an ε₂ under 2, or under 5 if that zero is sharp. The strongest peak of energy loss can lie far higher. Over 8 eV ε₁ often grazes zero, so the plasmon can be many eV wide, and another zero could have counted. Its energy hasn't been tested against measurement."], "caution": "The crystal's structure or ground state is in some doubt; see the notes after the results.", "structure": {"cell": {"a": 9.628, "b": 5.681, "c": 7.881, "beta": 102.23}, "sites": [["Ca", "8f", 0.1511, 0.1306, 0.1516], ["Cu", "8f", 0.1295, 0.3668, 0.5006], ["Al", "4e", 0, 0.6232, 0.25]], "relaxed_in": "r²SCAN", "starting_structure": "a calculated one from the Alexandria database"}, "values": {"unscreened_plasma_energy_of_free_electrons_eV": 3.87, "least_unscreened_plasma_energy_over_polarisations_eV": 3.08, "polarisation_of_plasmon_and_onset": "in the direction in which the crystal conducts best", "lowest_plasmon_eV": 11.53, "interband_onset_eV": null, "reflectance_percent": {"450 nm": 66, "550 nm": 70, "633 nm": 71, "650 nm": 72}, "permittivity_at_633_nm": {"ε1": -12, "ε2": 12}, "interband_ε2": {"0.5 eV": 83, "0.75 eV": 56, "1 eV": 36, "1.25 eV": 27, "1.5 eV": 20, "2 eV": 11, "3 eV": 4.0, "5 eV": 4.9}, "plasmonic_quality_−ε1/ε2_at_633_nm": 1.0, "colour_CIELAB": {"L*": 87, "a*": -1, "b*": 3, "C*": 4}, "sunlight_absorbed_by_an_opaque_piece_percent": 29, "daylight_through_a_10_nm_film_percent": 37, "width_of_hyperbolic_range_eV": 0.0, "absorption_of_a_small_sphere_in_water_um2_per_um3": {"400 to 700 nm": 35, "700 to 1350 nm": 4.1}, "mean_interband_ε2_from_800_to_2500_nm": 42}, "ground_state": {"method": "r²SCAN", "program": "dft", "energy_above_hull_meV_per_atom": 8, "magnetic_order": "none"}, "notes_on_the_results": {"notes": ["The free electrons' plasma energy is 3.87 eV (5.0 at 12° from c, 3.3 at 24° from a and 3.1 along b). The plasmon is given for light polarised in the direction in which the crystal conducts best. That polarisation's ε₁ first rises through zero at 3.63 eV, but with an ε₂ of 4.3 that is too damped to count as a plasmon. With such a loss a zero counts only if its width is under a fifth of its energy, and this one's width is more than that energy. The lowest zero that is sharp, or has little loss, is the plasmon at 11.53 eV.", "Up to 8 eV, the mean ε₂ of the transitions between bands has a local peak of 5.2 at 4.4 eV. For light polarised in the direction in which the crystal conducts best, the ε₂ of the transitions between bands is already over 1 at 0.3 eV, the lowest energy that is looked at, so no onset is given. A clear window, in which it stays under 1 just above the plasmon, is looked for only where the plasmon lies under 5 eV.", "At 633 nm, by axis, ε is −16 + 8.0i at 26° from c, −11 + 12i at 38° from a and −8.2 + 15i along b. Depending on the polarisation, the reflectance runs from 62 to 82%, a contrast of 20 points.", "Between 0.5 and 5 eV, a small sphere of it in water absorbs with its most prominent peak at 3.56 eV, where its cross-section for each volume is 79 μm² per μm³ and ε is −3.2 + 3.3i for the polarisation that absorbs most. The sphere's plasmon needs ε₁ near −3.5 and a small ε₂.", "From 3.77 eV to 4.41 eV, ε₁ is negative for one polarisation and positive for another, and that is the widest of several such stretches. But to count as hyperbolic it has to be larger in size than ε₂ in both, and no such range is 0.05 eV wide. Within that stretch it comes nearest at 4.04 eV, where ε is −1.6 + 3.5i at 28° from a and 1.3 + 4.8i along b.", "The remaining notes are on the crystal's structure and ground state.", "Another structure of this formula, one built by analogy with a form of Ca₂Cu₂Ga, in space group Immm, lies 8 meV per atom below the crystal."]}, "run_times": {"this_property": ["r²SCAN single point with independent-particle optics (10 atoms, 300 k-points, 150-point k-mesh for the optics, 143 bands, k·p interpolation between the k-points): 51 s on 16 vCPUs (AMD EPYC)."]}}